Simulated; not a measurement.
{"formula": "CaNiGe2Si", "space_group": "I4mm", "property": "electric field gradients and quadrupole couplings", "method": {"name": "r²SCAN", "program": "our DFT code", "known_error": "In our tests on 74 crystals, 83 quadrupole couplings of various elements lay typically 10% from the measured ones, and within 25% four times in five, though small ones can be far off."}, "notes": ["The gradients are for atoms at rest. Vzz is the tensor's principal value of largest size. A coupling is the size of eQVzz/h, for the isotope's tabulated quadrupole moment Q (Stone, IAEA, INDC(NDS)-0833, 2021).", "The gradient at Ni is less sure than the known error says. In our repeats of gradients over 0.3 × 10²¹ V/m² that passed our other checks, our DFT code's and VASP's sizes differed by over a quarter at 17 of 48 sites of Ni and 12 of 44 of Ir, against 4% of all others."], "caution": "Some of these results are doubtful; see the notes after them.", "values": {"sites": {"Ca": {"Vzz_1e21_V_per_m2": 1.08, "asymmetry": 0.0, "Vzz_axis": "along c (towards a neighbouring Ni)", "isotope": "43Ca", "quadrupole_coupling_size_MHz": 1.06, "highest_NQR_line_MHz": 0.228}, "Ni": {"Vzz_1e21_V_per_m2": -1.91, "asymmetry": 0.0, "isotope": "61Ni", "quadrupole_coupling_size_MHz": 7.46, "highest_NQR_line_MHz": 3.73}, "Ge": {"Vzz_1e21_V_per_m2": 11.8, "asymmetry": 0.21, "isotope": "73Ge", "quadrupole_coupling_size_MHz": 55.9, "highest_NQR_line_MHz": 9.28}, "Si": {"Vzz_1e21_V_per_m2": -3.7, "asymmetry": 0.0}}}, "structure": {"cell": {"a": 4.24, "c": 9.662}, "sites": [["Ca", "2a", 0, 0, 0], ["Ni", "2a", 0, 0, 0.358], ["Ge", "4b", 0, 0.5, 0.247], ["Si", "2a", 0, 0, 0.5875]], "relaxed_in": "r²SCAN", "starting_structure": "a calculated one from the Open Quantum Materials Database"}, "ground_state": {"method": "r²SCAN", "program": "our DFT code", "energy_above_hull_meV_per_atom": 88, "magnetic_order": "none"}, "notes_on_the_results": {"notes": ["At Ni, Ge and Si, a coarser mesh of k-points may change the gradient by up to a quarter, or by 0.04 × 10²¹ V/m² where it is small."]}, "run_times": {"this_property": ["Our DFT code, r²SCAN single point with electric field gradients, 2 runs (5 atoms): 41 s (2,025 k-points) and 71 s (4,800 k-points) on 4 vCPUs (Intel Xeon)."]}}